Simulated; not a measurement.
{"formula": "RbCd(NO2)3", "space_group": "R3", "property": "electric field gradients and quadrupole couplings", "method": {"name": "r²SCAN", "program": "dft", "known_error": "In our tests on 74 crystals, 83 quadrupole couplings of various elements lay typically 10% from the measured ones, and within 25% four times in five, though small ones can be far off."}, "notes": ["The gradients are for atoms at rest. Vzz is the tensor's principal value of largest size. A coupling is the size of eQVzz/h, for the isotope's tabulated quadrupole moment Q (Stone, IAEA, INDC(NDS)-0833, 2021). A site's number counts its element's sites in the structure's order.", "The remaining notes are on the crystal's structure and ground state.", "The gap in r²SCAN is typically 20 to 30% too narrow, by our tests."], "caution": "The crystal's structure or ground state is in some doubt; see the notes after the results.", "structure": {"cell": {"a": 7.627, "c": 9.189}, "sites": [["Rb", "3a", 0, 0, 0], ["Cd", "3a", 0, 0, 0.4649], ["N", "9b", 0.1719, 0.3877, 0.3082], ["O", "9b", 0.0032, 0.2339, 0.2833], ["O", "9b", 0.1091, 0.7329, 0.4137]], "relaxed_in": "r²SCAN", "starting_structure": "a measured one from the Crystallography Open Database"}, "values": {"sites": {"Rb": {"Vzz_1e21_V_per_m2": -0.44, "asymmetry": 0.0, "isotope": "87Rb", "quadrupole_coupling_size_MHz": 1.4, "highest_NQR_line_MHz": 0.702}, "Cd": {"Vzz_1e21_V_per_m2": -2.42, "asymmetry": 0.0}, "N": {"Vzz_1e21_V_per_m2": -10.9, "asymmetry": 0.32, "Vzz_axis": "at 57° to its shortest bond (to O)", "isotope": "14N", "quadrupole_coupling_size_MHz": 5.38, "highest_NQR_line_MHz": 4.46}, "O1": {"Vzz_1e21_V_per_m2": -17.9, "asymmetry": 0.73, "isotope": "17O", "quadrupole_coupling_size_MHz": 11.1, "highest_NQR_line_MHz": 3.07}, "O2": {"Vzz_1e21_V_per_m2": -19.0, "asymmetry": 0.57, "isotope": "17O", "quadrupole_coupling_size_MHz": 11.8, "highest_NQR_line_MHz": 3.35}}}, "ground_state": {"method": "r²SCAN", "program": "dft", "energy_above_hull_meV_per_atom": 98, "magnetic_order": "none"}, "notes_on_the_results": {"notes": ["By Löwdin's projections, N's p orbital along the axis of Vzz holds 1.39 electrons, and the two across it 0.94 each on average. These counts move charge from anions to cations, so they compare only between sites with like neighbours, and to about 0.03 electron. In our tests such counts followed large changes of a gradient, but not always those of about 10%.", "The remaining notes are on the crystal's structure and ground state.", "Learned potentials relaxed some other structures of this formula and put them higher, and DFT didn't calculate them, so one may still be lower."]}, "run_times": {"this_property": ["r²SCAN single point with electric field gradients (11 atoms, 250 k-points): 12 s on 4 vCPUs (AMD EPYC).", "r²SCAN single point (11 atoms, 250 k-points): 20 s on 4 vCPUs (AMD EPYC).", "Together these used 2.1 vCPU-minutes."]}}